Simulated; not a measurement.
{"film": "amorphous Si₃N₄", "guest": "Mg", "method": "Plane-wave PAW DFT in our DFT code, at Γ, in fixed periodic cells with one added atom of the guest. Many starts were proposed by a learned potential, and r²SCAN found every structure here, with a cutoff of 330 eV, coarse grids and a held total spin. Energies are single points at those structures, with a free spin and the program's search for lower electronic states, in r²SCAN, r²SCAN+rVV10 and PBEsol at 570 eV, and in HSE06 and DD-PBE0 at 510 eV. (The cutoffs are smooth, and the program's warnings quote their upper ends, 10% higher.) Another method may prefer another site, spin or path than r²SCAN's. DD-PBE0 is PBE0 with 1/ε∞ of exact exchange, here 0.24. A full shell with a wide gap was tested for a magnetic state only in r²SCAN. There is no spin–orbit coupling, and no thermal or zero-point term. A cell's highest filled and lowest empty Kohn–Sham levels are given where they lie at the guest, shifted for its images, which can put them outside the gap.", "cells": "The film is modelled by 6 periodic cells, with no surface, which were chosen from 32 for a low energy, a wide gap and few dangling bonds. First learned NEP potentials quenched them from the melt at a median rate of about 20 K/ps and a chosen density, with springs against gas molecules, and the learned PET-MAD-S 1.6 annealed those. r²SCAN, in an earlier build of our DFT code, then aged each by keeping whichever of over 100 local disturbances lowered it, and r²SCAN+rVV10 relaxed it to zero stress. This record uses 4 of them.", "check_against_measurements": "We found no measured energy of solution or charge level to check these against. Ten ions' bonds in silica, two silicate glasses and As₂Se₃ were a mean of 3.7% from those in X-ray absorption, and mostly too long, which missed our mark of 3%. The measured ions have compensating charges nearby, which these lack, and six are in a glass of another composition.", "known_errors": "Cells scatter by a median 0.14 eV, and in 10 trials another seed's first search moved the stablest energy by a mean of 0.15 eV (each about 6% of a typical one), and at worst by 0.65 eV. In cells four times as large, 9 energies at charge +1 moved by a mean of 0.02 eV (about 1%), 16 at +2 by 0.10 eV (2%), and 10 at higher charges by 0.25 eV (5%), and at worst by 0.53 eV. About a tenth of charged sites have a potential that is centred away from the guest, and can be further off. VASP's r²SCAN, at the same structures, differed from 21 energies of solution by a mean of 0.04 eV (1.5%). A search twice as hard found a site over 0.1 eV lower for 16 of 81 charges, and ended that much higher for 3. Real films have rarer and deeper sites, and other defects, than a few small cells do, and their density may differ.", "film_alone": {"atoms_in_a_cell": {"N": 64, "Si": 48}, "density_g_per_cm3": 3.08, "r²SCAN_permittivity_at_Γ_as_a_median_of_three_cells": {"static": 8.44, "optical": 4.11}, "gap_at_Γ_eV": {"r²SCAN": 3.44, "r²SCAN+rVV10": 3.4, "PBEsol": 2.91, "HSE06": 4.31, "DD-PBE0": 4.98}, "flaws_summed_over_these_cells": {"N with 4 bonds": 14, "N with 2 bonds": 8, "Si with 5 bonds": 6}}, "definitions": "An energy of solution is that of moving one atom from its own crystal (hcp Mg, relaxed in each semilocal method on a dense mesh), or from the vacuum, to the lowest site found in a cell. Any electrons go to or from the middle of that method's gap. A real contact sets another Fermi level, and each eV higher adds the charge × 1 eV, so a negative energy needn't mean that the metal dissolves. A charge is the whole cell's, and needn't be the guest's oxidation state. Its images are corrected by Kumagai and Oba's scheme. Charges from 0 to +2 were tried. A learned potential relaxed over 100 starts in a cell, in its voids and its bonds, and at each charge r²SCAN relaxed the lowest few and some others. In cell 1 r²SCAN also started from low sites found there for Mn. In cell 2 r²SCAN also started from low sites found there for Fe. The guest replaces no atom, so a slow reaction with the film could end lower. A charge has values only if r²SCAN leaves no loose electron, hole or spin in the film in at least half of the cells, though the film's own bonds may take up or give a pair of electrons. A level under 0 or over the gap lies in a band. Two of the film's atoms count as bonded up to 0.33 Å over their covalent radii's sum, unless both are Si, Ge, B or P and they share two or more N, O or C neighbours. A bond is listed as broken or made only if their distance also changes by over 0.5 Å, and a metal's contacts with metals, Si or Ge aren't listed.", "stablest_charge_at_mid-gap": {"r²SCAN": "0", "r²SCAN+rVV10": "0", "PBEsol": "0", "HSE06": "0", "DD-PBE0": "0"}, "its_mean_energy_of_solution_eV": {"from_its_crystal": {"r²SCAN": -1.38, "r²SCAN+rVV10": -1.49, "PBEsol": -1.26}, "from_the_free_atom": {"r²SCAN": -3.09, "r²SCAN+rVV10": -3.3, "PBEsol": -2.97, "HSE06": -2.86, "DD-PBE0": -2.86}}, "mean_charge_levels_over_the_valence_edge_eV": {"r²SCAN": {"+2/0": 1.42}, "r²SCAN+rVV10": {"+2/0": 1.42}, "PBEsol": {"+2/0": 1.3}, "HSE06": {"+2/0": 2.05}, "DD-PBE0": {"+2/0": 2.38}}, "methods_agree_on": {"the_stablest_charge": true, "the_sign_from_its_crystal": true, "the_sign_from_the_free_atom": true}, "by_charge": {"0": {"mean_from_its_crystal_eV": {"r²SCAN": -1.38, "r²SCAN+rVV10": -1.49, "PBEsol": -1.26}, "mean_from_the_free_atom_eV": {"r²SCAN": -3.09, "r²SCAN+rVV10": -3.3, "PBEsol": -2.97, "HSE06": -2.86, "DD-PBE0": -2.86}, "r²SCAN_lowest_sites": {"cell 1": {"from_its_crystal_eV": -1.61, "film's_bonds_changed": {"broken": {"Si–N": 6}, "made": {"Si–N": 5}}, "neighbours_Å": "N 2.03, N 2.06, N 2.08, N 2.17", "guest's_Bader_charge_e": 1.72, "cell's_moment_μB": 0, "highest_filled_level": {"over_the_film's_valence_edge_eV": 0.65, "share_on_the_guest": 0.01}, "lowest_empty_level": {"over_the_film's_valence_edge_eV": 3.06, "share_on_the_guest": 0.01}, "atoms_within_3.6_Å_of_the_guest_xyz": "N -1.19 -1.51 -0.67; N 1.56 0.03 -1.34; N 0.33 0.62 1.96; N -1.33 1.22 -1.20; Si -2.22 -0.40 -1.38; Si 1.58 -1.75 -1.35; Si 1.94 1.49 1.79; Si -2.53 1.79 -0.07; N -1.78 2.20 1.43; Si 1.01 -0.76 2.92; Si -1.09 1.31 2.72; Si 3.21 0.56 -0.75; N 1.45 -2.23 2.03; N 2.79 1.83 0.33; Si -1.06 -3.18 -0.55; N -3.43 0.31 -0.29; N -0.69 -1.59 3.00; Si -0.73 2.45 -2.34; Si 1.82 0.91 -2.87"}, "cell 2": {"from_its_crystal_eV": -0.87, "film's_bonds_changed": {"broken": {"Si–N": 4}, "made": {"Si–N": 1, "Si–Si": 1}}, "neighbours_Å": "N 1.99, N 2.14, N 2.23, N 2.25, N 2.28", "cell's_moment_μB": 0, "atoms_within_3.6_Å_of_the_guest_xyz": "N -0.92 0.63 1.65; N 0.75 -2.00 0.11; N 0.95 -0.41 -1.98; N 2.10 0.76 0.25; N -0.83 1.85 -1.03; Si 2.11 0.83 -1.55; N -2.00 -1.65 1.07; Si 1.63 -1.90 -1.30; Si -0.43 -2.51 1.21; Si -2.47 -0.08 1.57; Si 1.93 2.34 1.03; Si -2.61 1.64 -0.97; Si -0.25 -0.58 -3.23; Si -0.77 2.04 2.52; N 1.49 2.35 -1.97; Si 3.31 -0.62 0.61; Si -0.08 2.27 -2.59; N -1.76 -1.38 -2.63; N -3.38 0.67 0.27; N 0.23 3.17 1.38; Si -0.99 3.36 -0.05"}, "cell 3": {"from_its_crystal_eV": -1.29, "film's_bonds_changed": {"broken": {"Si–N": 3}, "made": {"Si–N": 1, "Si–Si": 1}}, "neighbours_Å": "N 2.05, N 2.15, N 2.17, N 2.37", "cell's_moment_μB": 0, "atoms_within_3.6_Å_of_the_guest_xyz": "N -1.99 -0.48 -0.13; N 1.65 -0.83 1.11; N -0.33 0.35 -2.11; N -0.48 0.47 2.28; Si 0.44 -1.06 2.26; Si 0.05 -1.33 -2.62; N -0.32 -2.48 1.57; N 1.66 -1.57 -2.15; Si -2.38 -1.96 -0.74; Si -3.11 0.73 -0.36; N -1.09 -2.37 -1.92; Si 0.84 1.50 -2.77; Si -2.29 0.66 2.44; N -2.83 1.61 1.13; Si 0.42 1.97 2.89; Si -1.60 1.33 -2.93"}, "cell 4": {"from_its_crystal_eV": -1.77, "film's_bonds_changed": {"broken": {"Si–N": 2}, "made": {"Si–N": 1, "Si–Si": 1}}, "neighbours_Å": "N 2.04, N 2.12, N 2.19, N 2.26", "guest's_Bader_charge_e": 1.72, "cell's_moment_μB": 0, "atoms_within_3.6_Å_of_the_guest_xyz": "N 1.19 1.06 1.27; N -1.99 0.09 -0.71; N 1.44 0.92 -1.36; N 0.13 -2.04 0.95; Si 1.96 1.83 0.05; N 1.09 -1.72 -1.93; Si 0.80 -2.83 -0.56; Si 2.29 -0.45 -1.94; Si -2.22 -1.57 -1.52; Si 0.81 0.98 2.88; Si -2.98 0.94 0.55; N 0.32 -0.59 3.21; Si 1.09 -1.91 2.46; N -0.75 2.21 -2.40; Si -2.22 1.37 -2.10; Si -1.53 -2.54 1.63; N -1.20 -2.97 -1.14; Si 0.98 2.50 -2.11; N -2.55 0.55 2.20; N -2.30 2.50 0.93; N 1.34 3.27 -0.56"}}}, "+2": {"mean_from_its_crystal_eV": {"r²SCAN": -0.79, "r²SCAN+rVV10": -0.92, "PBEsol": -0.96}, "mean_from_the_free_atom_eV": {"r²SCAN": -2.5, "r²SCAN+rVV10": -2.74, "PBEsol": -2.67, "HSE06": -2.65, "DD-PBE0": -2.64}, "r²SCAN_lowest_sites": {"cell 1": {"from_its_crystal_eV": -0.47, "charge_correction_in_that_eV": 0.67, "film's_bonds_changed": {"broken": {"Si–N": 5}, "made": {"Si–N": 7}}, "neighbours_Å": "N 2.01, N 2.04, N 2.09, N 2.18", "guest's_Bader_charge_e": 1.72, "cell's_moment_μB": 0, "atoms_within_3.6_Å_of_the_guest_xyz": "N -1.15 -1.52 -0.63; N 1.41 0.02 -1.47; N 0.24 0.59 2.00; N -1.40 1.22 -1.14; Si -2.28 -0.44 -1.26; Si 1.85 1.45 1.85; Si -2.61 1.76 0.00; N 2.62 1.76 0.33; Si 0.91 -0.79 2.94; Si 3.07 0.47 -0.75; N -1.86 2.17 1.50; Si 1.27 -1.27 -2.70; Si -1.17 1.29 2.77; N 1.34 -2.26 2.03; Si -1.15 -3.20 -0.48; Si -0.80 2.49 -2.25; N -3.51 0.27 -0.22; Si 1.82 1.08 -2.84; N -0.77 -1.63 3.07"}, "cell 2": {"from_its_crystal_eV": -1.16, "charge_correction_in_that_eV": 0.49, "film's_bonds_changed": {"broken": {"Si–N": 3}, "made": {"Si–N": 3}}, "neighbours_Å": "N 1.96, N 1.97, N 2.11, N 2.45", "guest's_Bader_charge_e": 1.72, "cell's_moment_μB": 0, "atoms_within_3.6_Å_of_the_guest_xyz": "N -0.73 -1.07 1.47; N -0.38 0.32 -1.91; N 2.10 -0.04 0.15; N 0.49 2.26 0.82; Si 2.13 1.62 0.83; N -1.81 -1.89 -1.18; Si -1.82 -0.47 -2.24; Si 0.58 1.53 -2.45; Si -0.82 -2.80 1.16; Si -0.60 2.20 2.21; Si -2.10 -0.47 2.35; N 0.37 -3.17 -0.07; N -1.97 1.22 2.28; Si -0.42 -2.90 -1.58; Si 3.05 0.00 -1.37; Si 2.75 -1.34 1.42; N 1.73 -1.03 2.76; Si 0.04 -1.48 3.12; N 2.22 0.91 -2.54; N -2.75 2.28 -0.06"}, "cell 3": {"from_its_crystal_eV": -0.38, "charge_correction_in_that_eV": 0.73, "film's_bonds_changed": {"broken": {"Si–N": 1}, "made": {"Si–N": 1}}, "neighbours_Å": "N 1.98, N 2.06, N 2.20, N 2.30, N 2.37, N 2.44", "guest's_Bader_charge_e": 1.73, "cell's_moment_μB": 0, "atoms_within_3.6_Å_of_the_guest_xyz": "N 0.33 1.84 -0.65; N -1.64 -1.12 -0.53; N 1.40 -1.69 0.18; N -1.67 0.96 1.26; N 1.73 0.84 1.38; N 0.31 -0.74 -2.30; Si 0.91 2.36 0.82; Si -2.60 -0.35 0.66; Si 2.65 -0.38 0.48; Si 1.04 -2.14 -1.55; Si -1.48 -0.92 -2.39; Si -1.64 -2.82 -0.35; Si -1.92 2.59 0.74; Si -0.38 2.95 -1.71; N 3.36 0.10 -1.01; N -0.50 2.93 1.90; N -2.50 0.46 -2.47; Si -1.31 1.49 2.98"}, "cell 4": {"from_its_crystal_eV": -1.13, "charge_correction_in_that_eV": 0.83, "film's_bonds_changed": "none", "neighbours_Å": "N 2.02, N 2.12, N 2.22, N 2.23, N 2.71", "guest's_Bader_charge_e": 1.72, "cell's_moment_μB": 0, "atoms_within_3.6_Å_of_the_guest_xyz": "N 1.13 1.13 1.23; N -1.99 0.16 -0.72; N 1.45 0.95 -1.38; N 0.03 -2.01 0.95; Si 1.96 1.87 0.03; N 0.99 -1.66 -1.91; Si 0.68 -2.79 -0.54; Si 2.26 -0.44 -1.95; Si 0.74 1.03 2.84; Si -2.28 -1.52 -1.51; Si -2.02 1.44 -2.05; N 0.22 -0.53 3.17; Si 1.00 -1.86 2.44; Si -3.06 0.98 0.55; N -1.28 -2.92 -1.18; Si -1.62 -2.50 1.65; Si 1.09 2.50 -2.13; N -0.61 2.34 -2.50; N -2.67 0.58 2.22"}}}}, "charges_with_no_value": {"+1": "In r²SCAN much of the spin lies in the film, away from the guest, in most or all of the cells."}, "doubts": ["Some of these results are doubtful; see the notes after them."], "notes_on_the_results": {"doubts": ["No lower charge than the stablest was tried.", "At charge 0 in cell 1, the guest binds to or undoes a flaw of the cell's own (N with 2 bonds, N with 4 bonds, Si with 5 bonds), which may hold some of the charge, and may be rarer in a real film.", "At charge 0 in cell 2, the guest binds to or undoes a flaw of the cell's own (N with 4 bonds, Si with 5 bonds), which may hold some of the charge, and may be rarer in a real film.", "At charge 0 in cell 3, the guest binds to or undoes a flaw of the cell's own (N with 2 bonds, N with 4 bonds), which may hold some of the charge, and may be rarer in a real film.", "At charge 0 in cell 4, the guest binds to or undoes a flaw of the cell's own (N with 2 bonds, N with 4 bonds), which may hold some of the charge, and may be rarer in a real film.", "At charge +2 in cell 1, the guest binds to or undoes a flaw of the cell's own (N with 2 bonds, N with 4 bonds, Si with 5 bonds), which may hold some of the charge, and may be rarer in a real film.", "At charge +2 in cell 1, the film ends 0.22 eV lower in r²SCAN once the guest is taken out again, and that gain isn't counted.", "At charge +2 in cell 2, the guest binds to or undoes a flaw of the cell's own (N with 2 bonds, N with 4 bonds), which may hold some of the charge, and may be rarer in a real film.", "At charge +2 in cell 3, the guest binds to or undoes a flaw of the cell's own (N with 2 bonds), which may hold some of the charge, and may be rarer in a real film.", "At charge +2 in cell 4, the guest binds to or undoes a flaw of the cell's own (N with 2 bonds), which may hold some of the charge, and may be rarer in a real film."]}, "run_times": ["the guest's starting places, by geometry alone, 4 runs: 9 s each on 4 vCPUs (AMD EPYC).", "relaxations with a learned potential, and not DFT, 24 runs (113 atoms): 6 to 28 s each on one shared H100.", "relaxations at each charge, in r²SCAN at the searches' cutoff, in our DFT code, 4 runs (113 atoms): 467 to 762 s each on 8 vCPUs (AMD EPYC).", "relaxations at each charge, in r²SCAN at the searches' cutoff, in our DFT code, 6 runs (113 atoms): 44 to 107 s each on 4 vCPUs (AMD EPYC, AMD EPYC 9755, Intel Xeon).", "relaxations of the film with the guest taken out, in r²SCAN at the searches' cutoff, in our DFT code, 7 runs (112 atoms): 96 to 275 s each on 4 vCPUs (AMD EPYC, AMD EPYC 9755).", "single points in r²SCAN, then r²SCAN+rVV10, then PBEsol, with the search for lower states, in our DFT code, 12 runs (112 to 113 atoms): 47 to 178 s each on 8 vCPUs (AMD EPYC, AMD EPYC 9755, Intel Xeon).", "single points in HSE06, then DD-PBE0, with the search for lower states, in our DFT code, 8 runs (112 to 113 atoms): 12 to 22 s each on one H200.", "single points in r²SCAN, with the search for lower states, in our DFT code, 5 runs (112 atoms): 34 to 82 s each on 8 vCPUs (AMD EPYC, AMD EPYC 9755).", "single points in HSE06, then DD-PBE0, with the search for lower states, in our DFT code, 4 runs (113 atoms): 13 to 21 s each on one H100.", "the free atom in r²SCAN, in our DFT code (1 atoms): 39 s on 8 vCPUs (AMD EPYC).", "the free atom in r²SCAN+rVV10, in our DFT code (1 atoms): 51 s on 8 vCPUs (AMD EPYC).", "the free atom in PBEsol, in our DFT code (1 atoms): 7 s on 8 vCPUs (AMD EPYC).", "the free atom in HSE06, in our DFT code (1 atoms): 27 s on 8 vCPUs (AMD EPYC).", "the free atom in DD-PBE0, in our DFT code (1 atoms): 25 s on 8 vCPUs (AMD EPYC).", "the guest's own crystal, relaxed in r²SCAN, in our DFT code (2 atoms): 18 s on 8 vCPUs (AMD EPYC).", "the guest's own crystal, relaxed in r²SCAN+rVV10, in our DFT code (2 atoms): 13 s on 8 vCPUs (AMD EPYC).", "the guest's own crystal, relaxed in PBEsol, in our DFT code (2 atoms): 9 s on 8 vCPUs (AMD EPYC)."]}